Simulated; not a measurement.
{"formula": "LaZnPO", "space_group": "P4/nmm", "property": "electronic permittivity and Born charges", "method": {"name": "HSE06 perturbation theory, with the ions held, on the structure from r²SCAN", "program": "dft", "known_error": "In our tests of HSE06 on 19 crystals without moments, the electronic permittivity was typically 2% from the measured one, and at worst 35% too low."}, "notes": ["The indices and the reflectance, at normal incidence, hold well below the gap and above the vibrations, and the polarisability is by Clausius and Mossotti's relation. A single permittivity is a mean over directions, and the single index and the reflectance follow from the mean electronic permittivity. The principal indices are listed lowest first, and the birefringence is their spread.", "Tensors have x along a and y in the plane of a and b, and a Born tensor is that of the atom at its site's listed position, with a row for each direction of the field.", "The structure's stability wasn't tested in HSE06."], "caution": "Some of these results are doubtful; see the notes after them.", "values": {"electronic_permittivity": 7.67, "refractive_index": 2.77, "principal_refractive_indices": [2.53, 2.882, 2.882], "birefringence": 0.351, "reflectance_below_the_gap": 0.22, "electronic_polarisability_Å3_per_formula_unit": 11.9, "electronic_permittivity_tensor": [[8.3, 0, 0], [0, 8.3, 0], [0, 0, 6.4]], "born_charges_e": [{"site": "La", "mean": 4.69, "tensor": [[4.53, 0, 0], [0, 4.53, 0], [0, 0, 4.99]]}, {"site": "Zn", "mean": 1.65, "tensor": [[2.09, 0, 0], [0, 2.09, 0], [0, 0, 0.78]]}, {"site": "P", "mean": -3.03, "tensor": [[-3.51, 0, 0], [0, -3.51, 0], [0, 0, -2.07]]}, {"site": "O", "mean": -3.3, "tensor": [[-3.1, 0, 0], [0, -3.1, 0], [0, 0, -3.71]]}]}, "structure": {"origin_choice": 2, "cell": {"a": 4.028, "c": 8.94}, "sites": [["La", "2c", 0.25, 0.25, 0.3608], ["Zn", "2a", 0.75, 0.25, 0], ["P", "2c", 0.25, 0.25, 0.8388], ["O", "2b", 0.75, 0.25, 0.5]], "relaxed_in": "r²SCAN", "starting_structure": "a calculated one from the Materials Project"}, "ground_state": {"method": "r²SCAN", "program": "dft", "energy_above_hull_meV_per_atom": 0, "magnetic_order": "none"}, "notes_on_the_results": {"notes": ["Where the gap without exact exchange is narrow or closed, as it is here, HSE06's electronic permittivity can be far off.", "The remaining notes are on the crystal's structure and ground state.", "At its size, the gap in r²SCAN is typically 20 to 40% too narrow, by our tests, and can be under half the real one."]}, "run_times": {"this_property": ["HSE06 single point (8 atoms, 64 k-points): 11 s on 16 vCPUs (AMD EPYC).", "HSE06 DFPT permittivity and Born charges with their ground state (8 atoms, 64 k-points): 4.8 min on 16 vCPUs (AMD EPYC).", "HSE06 DFPT permittivity and Born charges with their ground state (8 atoms, 216 k-points, 288-point k-mesh for the field's response in a reduced basis, 3×3×3 k-mesh for the exact exchange in that response): 26 min on 32 vCPUs (Intel Xeon).", "Together these used 15 vCPU-hours."]}}